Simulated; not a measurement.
{"material": "amorphous Si₃₇Ge₁₀Te₅₃", "nominal_atomic_percent": {"Ge": 10.0, "Si": 37.0, "Te": 53.0}, "how_its_cells_were_made": "A learned potential (a NEP) cooled 6 melts of about 100 atoms (starting temperature 1200 K) at 0.7 K/ps, under 0.3 GPa, and another, PET-MAD, annealed them. VASP, in r²SCAN+rVV10 without spin, then relaxed each glass's atoms and volume at 0 K. The melts were cooled under a load, which was chosen to bring six trial glasses near their measured densities. So fast a quench leaves more disorder than a real glass has, and the composition may really crystallise or unmix.", "cell": "Number 1 of 6. One cell's values scatter about the glass's.", "atoms_in_the_cell": {"Ge": 10, "Si": 37, "Te": 53}, "structure": {"method": "A learned potential's quench, last relaxed in r²SCAN+rVV10 by our DFT code.", "cubic_cell_side_angstrom": 14.611, "positions_angstrom": {"Ge": [[12.09, 8.29, 4.25], [3.54, 1.72, 7.64], [8.73, 8.17, 14.27], [9.26, 12.56, 14.31], [9.73, 4.45, 9.02], [4.89, 1.19, 5.67], [12.11, 6.41, 11.4], [14.0, 9.71, 13.23], [5.37, 8.68, 11.07], [11.53, 0.08, 10.86]], "Si": [[7.94, 10.03, 6.92], [14.37, 1.14, 2.98], [9.88, 1.53, 7.26], [2.96, 13.2, 2.85], [8.66, 4.59, 1.34], [2.67, 3.97, 7.4], [14.43, 9.89, 10.87], [0.63, 13.63, 2.3], [0.82, 5.4, 10.41], [4.84, 2.48, 9.6], [7.56, 8.16, 1.75], [4.68, 0.17, 3.39], [4.34, 12.99, 8.46], [0.18, 13.25, 0.05], [2.28, 13.0, 11.65], [10.82, 5.73, 1.5], [5.04, 10.73, 7.9], [13.65, 2.61, 1.21], [2.11, 12.21, 13.89], [14.15, 5.17, 3.67], [12.19, 11.41, 1.83], [1.81, 4.46, 3.64], [7.36, 0.83, 1.49], [11.15, 9.36, 2.31], [13.11, 11.66, 14.29], [10.98, 7.9, 0.48], [3.33, 4.85, 5.36], [12.79, 10.8, 9.42], [3.1, 5.12, 11.01], [4.74, 6.75, 2.84], [10.62, 8.02, 7.94], [13.11, 4.91, 1.56], [14.54, 0.63, 13.54], [11.57, 9.42, 6.34], [8.24, 6.29, 12.81], [8.23, 0.56, 8.68], [12.73, 7.67, 13.51]], "Te": [[5.63, 3.69, 5.32], [10.68, 9.45, 10.06], [3.6, 2.73, 11.79], [13.81, 10.22, 7.14], [12.21, 1.47, 14.04], [1.9, 1.99, 4.12], [6.47, 14.03, 7.1], [10.42, 13.19, 1.95], [13.78, 4.29, 11.89], [7.19, 10.86, 9.21], [7.67, 10.52, 13.68], [9.99, 11.37, 6.3], [0.36, 4.16, 8.22], [12.36, 3.79, 4.88], [14.5, 6.61, 0.34], [6.83, 4.65, 14.16], [7.25, 2.3, 10.24], [3.79, 6.93, 12.53], [4.56, 5.0, 8.85], [11.79, 5.86, 7.96], [11.27, 12.11, 12.66], [10.84, 0.15, 5.32], [14.55, 7.5, 4.54], [9.23, 2.38, 2.38], [5.89, 10.59, 5.5], [5.13, 2.0, 1.65], [13.49, 1.0, 5.44], [4.04, 8.55, 8.65], [7.25, 6.01, 3.19], [0.1, 7.7, 9.54], [12.73, 13.22, 8.89], [6.96, 13.57, 3.15], [8.34, 7.57, 6.97], [2.77, 11.54, 4.62], [4.17, 12.71, 0.59], [10.66, 6.08, 4.15], [8.8, 9.8, 3.19], [8.84, 3.61, 6.49], [1.35, 2.33, 0.18], [14.0, 11.79, 3.56], [1.79, 9.74, 14.27], [2.16, 14.15, 7.82], [7.43, 6.86, 10.54], [4.14, 7.23, 5.26], [0.57, 0.25, 11.17], [7.85, 0.08, 13.7], [10.31, 4.83, 12.79], [5.15, 8.89, 1.57], [9.11, 13.56, 10.33], [4.71, 13.56, 10.95], [11.58, 2.26, 8.98], [3.08, 5.29, 1.6], [2.01, 10.97, 10.22]]}}, "density": {"method": "The volume that VASP's r²SCAN+rVV10 gave after the learned potential's quench.", "known_error": "It was about 4% under the measured density in 32 chalcogenide glasses and films.", "g_per_cm3": 4.54}, "thermal_conductivity": {"method": "Calculated by the harmonic theory of Allen and Feldman, in r²SCAN+rVV10 without spin, by our plane-wave PAW DFT code. That relaxed the cell's atoms again at its volume, to 0.003 eV/Å, and found its force constants by perturbation theory, at 300 eV and Γ. They were interpolated to 4×4×4 wavevectors, with the long-ranged forces of the Born charges. A mode's diffusivity sums its couplings to the others by the heat flux, and we gave that sum's delta function a Gaussian's standard deviation of 0.4 meV, which is four spacings of the lower half of the modes. The modes have Bose–Einstein statistics, and the structure is frozen at every temperature. Anharmonicity, the long free paths of sound waves, any electrons' heat and a film's interfaces are left out.", "known_error": "It usually reads low, and it failed its check on changes. For about 35 chalcogenide glasses and films at room temperature, it gave a median of about 0.75 of the measured value, and 0.6 to 1.15 for eight in ten. Most bulk selenides read about 0.7, as did Ge₂Sb₂Te₅, the best-measured film, while one laboratory's films and two Te-rich glasses mostly read high. It followed the changes among bulk Ge–Ga–Se glasses, but among like tellurides it did worse than assuming none. Other temperatures are unchecked, and many such glasses soften or crystallise below 600 K.", "at_300_k_w_per_m_k": 0.147, "along_x_y_and_z_at_300_k_w_per_m_k": [0.152, 0.16, 0.13], "by_temperature_w_per_m_k": {"100 K": 0.131, "150 K": 0.139, "200 K": 0.144, "250 K": 0.146, "300 K": 0.147, "400 K": 0.149, "500 K": 0.149, "600 K": 0.15}}, "dielectric_response": {"method": "Perturbation theory in r²SCAN+rVV10 by our DFT code, on one shifted k-point, with the ions' part from the harmonic modes at Γ. One soft mode can dominate that part in a cell.", "known_error": "These weren't checked against measurements, and defect levels in a quenched cell's gap can inflate them. In 99 chalcogenide cells the electronic constant was a median 6% above that of a method in VASP, and the static one 9%. In this cell, the program warned that the k-points may be too few for this response.", "electronic_dielectric_constant": 11.6, "static_dielectric_constant": 15.6, "mean_born_charges_e": {"Ge": 1.38, "Si": 1.33, "Te": -1.19}}, "run_times": ["r²SCAN+rVV10 relaxation, perturbation theory with a field and Allen–Feldman sums in our DFT code (100 atoms): 895 s on 16 vCPUs (AMD EPYC)."]}